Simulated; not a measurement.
{"formula": "BaPtPuS3", "space_group": "Cmcm", "property": "band gap", "method": {"name": "HSE06, without phonons or spin–orbit coupling", "program": "dft", "known_error": "We have no test on such magnets, and in our tests on four magnetic dioxides of actinides HSE06 missed the measured gap by 0.3 eV on average."}, "notes": ["HSE06's band edges were sought on its k-mesh, at points where the ground state's bands lie at or near their edges, and where its own levels pointed to a narrower gap. So a place that symmetry doesn't fix is usually taken from those bands, and is only rough.", "Spin–orbit coupling, which is left out, splits a partly filled f shell, and may change this gap markedly.", "Coordinates of k are in the reciprocal axes of the conventional cell.", "The remaining notes are on the crystal's structure and ground state.", "A partly filled 5f shell has several states in r²SCAN, and a calculation can end in one that is up to 0.1 eV per atom above the lowest, with another gap and another ranking of the magnetic orders.", "r²SCAN puts the filled 5f levels of plutonium too high and the empty ones too low, so the real gap may be much wider than r²SCAN's.", "r²SCAN can choose the wrong magnetic order, or give one to a crystal that really has none."], "caution": "The crystal's structure or ground state is in some doubt; see the notes after the results.", "values": {"band_gap_eV": 0.5, "gap_type": "indirect", "valence_top_at": "zone-boundary point k = (0, 1, 0.5)", "conduction_bottom_at": "near k = (0.33, 0, 0)", "least_direct_gap_eV": 0.72, "least_direct_gap_at": "near k = (0.12, 1, 0.5)", "band_gap_with_spin_orbit_eV": null}, "structure": {"cell": {"a": 4.029, "b": 13.842, "c": 10.066}, "sites": [["Ba", "4c", 0, 0.2537, 0.25], ["Pt", "4c", 0, 0.5291, 0.25], ["Pu", "4a", 0, 0, 0], ["S", "4c", 0, 0.9259, 0.25], ["S", "8f", 0, 0.3656, 0.558]], "relaxed_in": "r²SCAN", "starting_structure": "a calculated one from the Alexandria database"}, "ground_state": {"method": "r²SCAN", "program": "dft", "energy_above_hull_meV_per_atom": 72, "band_gap_eV": 0.15, "band_gap_with_spin_orbit_eV": 0.13, "magnetic_order": "antiferromagnetic", "kind_of_order_is_decided_in_this_method": false}, "notes_on_the_results": {"notes": ["HSE06 with spin–orbit coupling isn't set up here for magnets. The change that the coupling makes in r²SCAN would leave a gap of 0.48 eV, but what it does to this partly filled shell there needn't hold in HSE06.", "The remaining notes are on the crystal's structure and ground state.", "The ground state's moments on plutonium are the spins alone, without the orbital moments that spin–orbit coupling brings. The real moments on plutonium, and their order, may be quite different, or they may vanish.", "Against the structure on which the magnetic orders were first compared, the lowest one's relaxation strains the crystal by up to 1.8% and shifts atoms by up to 0.06 Å.", "A run with spin–orbit coupling can settle in several states, so it was started both afresh and from the saved density of a run without the coupling. The start from the density gives the values with the coupling, since it ended 61 meV per Pu atom below the fresh start, which had a gap of 0.19 eV. These starts can't rule out a still lower state. Each run that read the density was on the DFT code, and its time includes a repeat of the run that saved it.", "The magnetic order is undecided, since the states that were compared may fill their orbitals differently."]}, "run_times": {"this_property": ["HSE06 single point with band energies, 6 runs (12 atoms, 24 k-points, spin-polarised): from 7.8 min (bands at 8 k-points) to 16 min (bands at 15 k-points) on 16 vCPUs, summing to 72 min.", "PBEsol+U single point, 3 runs (12 atoms, 12 k-points, spin-polarised): 7 to 33 s each on 4 vCPUs (AMD EPYC), summing to 53 s.", "PBEsol+U search for the lowest filling of the orbitals (12 atoms, 12 k-points, spin-polarised, light settings): 61 s on 4 vCPUs (AMD EPYC).", "Together these used 19 vCPU-hours."]}}